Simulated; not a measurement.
{"formula": "ZnCoI4", "space_group": "I4_1/a", "property": "electric field gradients and quadrupole couplings", "method": {"name": "r²SCAN+U+rVV10 (U = 2.3 eV on Co)", "program": "dft", "known_error": "In our tests on 74 crystals, none a known magnet or with a U, 83 quadrupole couplings lay typically 10% from the measured ones, but small ones can be far off, and in four salts with nearly degenerate d orbitals Fe's Mössbauer splittings were mostly 1.6 to 3 times too large."}, "notes": ["The gradients are for atoms at rest. Vzz is the tensor's principal value of largest size. A coupling is the size of eQVzz/h, for the isotope's tabulated quadrupole moment Q (Stone, IAEA, INDC(NDS)-0833, 2021).", "Spin–orbit coupling is left out, which can move the gradients at and beside I. In our tests it moved some heavy elements' by next to nothing, and Bi's in Bi₂Se₃ by over half.", "The gradients are those of the magnetic state, whose order, uneven filling of the orbitals or slight distortion can give a site a gradient or an asymmetry that the structure's symmetry forbids. Where it makes a site's atoms differ, the largest is given. An NQR line leaves out the hyperfine field of that order, which would split it.", "The remaining notes are on the crystal's structure and ground state.", "In our tests on five chlorides and bromides, the gap in r²SCAN with a U was up to 1.5 eV too narrow.", "r²SCAN+U+rVV10 can choose the wrong magnetic order, or give one to a crystal that really has none."], "caution": "The crystal's structure or ground state is in some doubt; see the notes after the results.", "structure": {"origin_choice": 2, "cell": {"a": 5.865, "c": 24.92}, "sites": [["Zn", "4a", 0, 0.25, 0.125], ["Co", "4b", 0, 0.25, 0.625], ["I", "16f", 0.2495, 0.0004, 0.5608]], "relaxed_in": "r²SCAN+U+rVV10 (U = 2.3 eV on Co)", "starting_structure": "a calculated one from the Alexandria database"}, "values": {"sites": {"Zn": {"Vzz_1e21_V_per_m2": -0.098, "asymmetry": 0.04, "isotope": "67Zn", "quadrupole_coupling_size_MHz": 0.29, "highest_NQR_line_MHz": 0.087}, "Co": {"Vzz_1e21_V_per_m2": -0.31, "asymmetry": 0.03, "isotope": "59Co", "quadrupole_coupling_size_MHz": 3.11, "highest_NQR_line_MHz": 0.667}, "I": {"Vzz_1e21_V_per_m2": -37.7, "asymmetry": 0.68, "Vzz_axis": "at right angles to c", "isotope": "127I", "quadrupole_coupling_size_MHz": 627, "highest_NQR_line_MHz": 175}}}, "ground_state": {"method": "r²SCAN+U+rVV10", "program": "dft", "energy_above_hull_meV_per_atom": 5, "magnetic_order": "antiferromagnetic"}, "notes_on_the_results": {"notes": ["By Löwdin's projections, I's p orbital along the axis of Vzz holds 1.96 electrons, and the two across it 1.76 each on average. These counts move charge from anions to cations, so they compare only between sites with like neighbours, and to about 0.03 electron. In our tests such counts followed large changes of a gradient, but not always those of about 10%.", "The remaining notes are on the crystal's structure and ground state.", "The electrons with a U may settle in several states, and this is the lowest that a search found in this cell."]}, "run_times": {"this_property": ["r²SCAN+U+rVV10 single point with electric field gradients (24 atoms, 100 k-points, spin-polarised): 3.5 min on 16 vCPUs (Intel Xeon).", "r²SCAN+U+rVV10 single point (24 atoms, 100 k-points, spin-polarised): 3.7 min on 16 vCPUs (Intel Xeon).", "Together these used 1.9 vCPU-hours."]}}